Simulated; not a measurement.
{"formula": "SrYAg", "space_group": "I4mm", "property": "plasma frequency and Fermi velocity", "method": {"name": "r²SCAN", "program": "The DFT code and BoltzTraP2 26.3.1", "known_error": "In our tests on 28 metals, its plasma frequencies missed the measured ones by 13% in the median and were mostly too high, most of all in the magnets Fe and FeSn, at 1.7 and 2.6 times the measured."}, "notes": ["BoltzTraP2 interpolated the bands from 300 irreducible k-points. The sums over the Fermi surface are at 300 K, without spin–orbit coupling, averaged over magnetic domains. The plasma frequency is Drude's, unscreened. All electrons are taken to have one mean free path λ, which isn't calculated. Correlations that make electrons heavier are left out.", "These are the figures of the magnetic order that is given, and can change much with that order."], "structure": {"cell": {"a": 3.759, "c": 13.578}, "sites": [["Sr", "2a", 0, 0, 0], ["Y", "2a", 0, 0, 0.2706], ["Ag", "2a", 0, 0, 0.6613]], "relaxed_in": "r²SCAN", "starting_structure": "a calculated one from the Alexandria database"}, "values": {"plasma_frequency_eV": 2.8, "rms_fermi_velocity_1e5_m_per_s": 3.78, "resistivity_times_mean_free_path_1e-16_ohm_m2": 26.2, "lowest_plasma_frequency_eV": 2.0, "highest_plasma_frequency_eV": 3.12, "resistivity_times_mean_free_path_along_best_axis_1e-16_ohm_m2": 22.1, "resistivity_times_mean_free_path_along_worst_axis_1e-16_ohm_m2": 41.3}, "ground_state": {"method": "r²SCAN", "program": "dft", "energy_above_hull_meV_per_atom": null, "magnetic_order": "antiferromagnetic"}, "notes_on_the_results": {"notes": ["The plasma frequency is 3.12 eV in the ab plane and 2.00 along c, with a root mean square of 2.80. On their own k-mesh, these sums have 0.67 states per eV and atom at the Fermi level.", "The resistivity times λ is 22.1 × 10⁻¹⁶ Ω m² in the ab plane and 41.3 along c, with a harmonic mean of 26.2.", "The remaining notes are on the crystal's structure and ground state.", "The spin density's absolute value adds up to 0.56 μB per formula unit, and the moments within atomic spheres, without their signs, to 0.02. Before it's relaxed, this state lies 5.3 meV per atom below the one without spin, and 4.9 on a finer k-mesh. DFT often gives a metal weak moments that the real one lacks, so this one's may not be real.", "The energy above the hull has no value, since the competing phases weren't searched for spins that no one atom holds, which could lower them too."]}, "run_times": {"this_property": ["r²SCAN single point with band energies, 3 runs (6 atoms, 1,600 k-points, spin-polarised): from 14 min (bands at 121 k-points) to 19 min (bands at 320 k-points) on 4 vCPUs (Intel Xeon), summing to 49 min.", "r²SCAN single point with band energies, 3 runs (6 atoms, 1,600 k-points, spin-polarised): from 5.9 min (bands at 320 k-points) to 11 min (bands at 121 k-points) on 16 vCPUs (Intel Xeon), summing to 26 min.", "BoltzTraP2, band interpolation and Boltzmann transport, 2 runs (6 atoms, 8 bands): 11 s (121 irreducible k-points) and 11 s (300 irreducible k-points) on 4 vCPUs (AMD EPYC).", "Together these used 10 vCPU-hours."]}}